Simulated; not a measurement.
{"formula": "NiMoO4", "space_group": "P2/c", "property": "vacancy", "of": {"defect": "O vacancy", "site": ["O", "4g", 0.2798, 0.3922, 0.4341], "charge": 0}, "method": {"name": "r²SCAN+U (U = 2.4 eV on Ni and 2.7 eV on Mo) supercell, relaxed in a fixed cell", "program": "dft"}, "notes": ["Those differ slightly, which adds to the error of any difference between the runs, and can by itself fail a check.", "It is in an antiferromagnetic supercell of 96 atoms that repeats every 10.8 Å.", "With a U, the energy of elemental O has a shift that is fitted to measured formation enthalpies.", "In the compound the chemical potential of O is at most its element's, and wherever it is lower, the vacancy costs less by as much.", "Only the neutral defect was calculated, though in a crystal with a gap a charged one may cost less.", "An element's sites are numbered in the order in which the structure lists them.", "The remaining notes are on the crystal's structure and ground state.", "In our tests on oxides of divalent Mn or Ni, the gap in r²SCAN with a U was mostly too narrow, by up to 1.8 eV.", "r²SCAN+U can choose the wrong magnetic order, or give one to a crystal that really has none."], "structure": {"cell": {"a": 4.603, "b": 5.687, "c": 4.871, "beta": 90.77}, "sites": [["Ni", "2e", 0, 0.1611, 0.25], ["Mo", "2f", 0.5, 0.6862, 0.25], ["O", "4g", 0.2425, 0.122, 0.9056], ["O", "4g", 0.2798, 0.3922, 0.4341]], "relaxed_in": "r²SCAN+U (U = 2.4 eV on Ni and 2.7 eV on Mo)", "starting_structure": "a calculated one from the Materials Project"}, "values": {"formation_energy_with_its_atom_put_in_its_element_eV": 4.0, "element_as": "O₂'s fitted energy", "change_of_net_moment_muB": 0.0}, "ground_state": {"method": "r²SCAN+U", "program": "dft", "energy_above_hull_meV_per_atom": 0, "magnetic_order": "antiferromagnetic"}, "notes_on_the_results": {"notes": ["Of the sites that DFT relaxed, the cheapest is O2.", "Relaxing moves the nearest atoms: 2 Mo by 0.19 Å outwards on average; 1 Ni by 0.26 Å outwards.", "The crystal's gap in r²SCAN+U is 2.46 eV, and the vacancy leaves 1.0 electrons in it, about 1.0 eV above the valence band, and 1.0 electrons in it, about 1.6 eV above the valence band.", "Taken as a simple anion's, the vacancy frees two electrons. A U can hold them on single atoms, so relaxations were started with them on chosen atoms, and with none chosen. In the lowest, they go mainly to 1 Mo at 1.9 Å and 1 Mo at 5.5 Å from the empty site. The moment within those atoms' spheres is 0.4 μB, against 0.0 in the crystal. Of the four starts, one ended in that state. The start on 1 Mo at 1.9 Å and 1 Mo at 2.2 Å ended with them on 1 Mo at 1.9 Å and 1 Mo at 2.2 Å, 0.06 eV higher. The start on 1 Mo at 1.9 Å and 1 Mo at 3.5 Å ended with them on 1 Mo at 1.9 Å and 1 Mo at 3.5 Å, 0.02 eV higher. The start on 1 Mo at 3.5 Å and 1 Mo at 3.9 Å ended with them on 1 Mo at 1.9 Å and 1 Mo at 3.5 Å, 0.02 eV higher. Other placements may be lower.", "A learned potential (PET-OMat) gave DFT its first guesses, and found no other low minimum by pushing the atoms around this vacancy. Also relaxed: O1, 0.23 eV higher (its largest move is Mo's 0.31 Å and its highest filled level lies about 1.4 eV above the valence band)."]}, "run_times": {"this_property": ["The learned potential PET-OMat, relaxations of a supercell with a vacancy (95 atoms, 2 defect positions): 2.7 min on 16 vCPUs (AMD EPYC).", "r²SCAN+U single point, 4 runs (spin-polarised): from 13 s (24 atoms, 64 k-points) to 2.9 min (95 atoms, 16 k-points) on 16 vCPUs (AMD EPYC), summing to 7.0 min.", "r²SCAN+U single point (24 atoms, 36 k-points, spin-polarised): 26 s on 4 vCPUs (AMD EPYC).", "r²SCAN+U relaxation in a fixed cell, 7 runs (9 k-points, spin-polarised): from 2.7 min (96 atoms, 5 steps) to 8.6 min (95 atoms, 6 steps) on 16 vCPUs (AMD EPYC), summing to 33 min.", "r²SCAN+U relaxation in a fixed cell (95 atoms, 9 k-points, spin-polarised, 12 steps): 39 min on 16 vCPUs (AMD EPYC).", "Together these used 22 vCPU-hours.", "Its runs, timed or not, include those on the perfect crystal, but not any shared ones behind its element's energy."]}}